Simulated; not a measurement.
{"title": "Oxidant's insertion, on α-cristobalite SiO₂(101) with 4.9 single silanols per nm²: first GaMe₃ binds at O–H and loses Me as CH₄; and in this step H₂O₂ puts one oxygen into the grafted atom's bond to Me", "sort": "oxidant's insertion", "process": "Steps of this sort occur in a co-reactant's half-cycle of atomic layer deposition. These molecules and this surface are one of many combinations that were calculated for comparison, and need not be a working process.", "equation": "O–GaMe₂* + H₂O₂ → O–GaMe(OMe)* + H₂O", "notation": "A star marks what is bound to the surface. The atoms before a grafted atom count the surface's hydrogens that its ligands have taken, and it may be bonded to more. Me is methyl.", "surface": "α-cristobalite SiO₂(101) with 4.9 single silanols per nm², carrying the product of O–H* + GaMe₃ → O–GaMe₂* + CH₄. Its Ga atom is bonded to one O and one OH of the face's own", "molecules": ["GaMe₃, trimethylgallium (TMGa)", "H₂O₂, hydrogen peroxide"], "series": [{"series": "on several surfaces: first GaMe₃ binds at X–H and loses Me as CH₄; and in this step H₂O₂ puts one oxygen into the grafted atom's bond to Me", "what_changes": "the surface", "here": "α-cristobalite SiO₂(101) with 4.9 single silanols per nm²"}, {"series": "on α-cristobalite SiO₂(101) with 4.9 single silanols per nm²: first MMe₃ binds at O–H and loses Me as CH₄; and in this step H₂O₂ puts one oxygen into the grafted atom's bond to Me", "what_changes": "the central atom M", "here": "Ga"}, {"series": "on α-cristobalite SiO₂(101) with 4.9 single silanols per nm²: first GaL₃ binds at O–H and loses L as HL; and in this step H₂O₂ puts one oxygen into the grafted atom's bond to L", "what_changes": "the ligand L", "here": "Me"}, {"series": "on α-cristobalite SiO₂(101) with 4.9 single silanols per nm²: first GaMe₃ binds at O–H and loses Me as CH₄; and in this step a molecule puts one oxygen into the grafted atom's bond to Me", "what_changes": "the molecule", "here": "H₂O₂"}], "method": {"slab": "The slab was cut from the bulk crystal, with two sheets of tetrahedra. Its lowest layers are held at the bulk's places, and their cut bonds are capped with H. Its top was annealed with the learned potential PET-MAD-S 1.6, and r²SCAN+rVV10 then chose among several forms. The cell has r²SCAN+rVV10's own lattice constants. For this record DFT relaxed all but the 40 held atoms of the slab's 120 (GaSi₃₂C₂H₂₁O₆₄), in a periodic cell of 12.86 by 12.86 Å at 99° (1.63 nm²) that is 25 Å high. Any DFT that went into making the slab beforehand, as for its lattice constants, was done in our DFT code, another plane-wave PAW code.", "dft": "Plane-wave PAW DFT in VASP 6.6.1, with a cutoff of 500 eV, the Γ point alone, Gaussian smearing of 0.01 eV and a dipole correction. Each gas is one molecule in a box, at the same cutoff. The PAW datasets are VASP's C_GW_new, Ga_d, H_GW, O_GW_new and Si, whose projectors are applied in real space on slabs. Structures were converged on r²SCAN+rVV10's own forces, to 0.03 eV/Å unless a doubt says otherwise, by our optimiser, in which a learned potential only chooses the next point. Each energy is then a single point from a fresh start, with its total moment held at a whole number. Where a closed shell on a slab had orbitals that polarise easily, or a narrow gap, a start with opposed moments was tried too, and a triplet if that won, if the gap was narrow or, in r²SCAN+rVV10, if one atom had filled and empty levels close together. A molecule with a small gap was tried at other total moments. Other methods began from r²SCAN+rVV10's moments, and on a slab kept an open shell's total. The lowest state is given, and that search can miss a lower one. The values in HSE06-D3(BJ), rev-vdW-DF2 and RPBE are such single points on r²SCAN+rVV10's structures, and not those methods' own minima or saddles. RPBE has no dispersion term, so can put a state that dispersion binds, as it does a large adsorbed molecule, far too high. Short launches in RPBE start each run, seed its spins, and print the charges of r²SCAN+rVV10's orbitals, which they then hold still. Their energies and forces, of which VASP can warn, aren't used.", "search": "Paths were searched with the potential PET-MAD (PET-MAD-S 1.6, learned from r²SCAN without spin), with D3(BJ) added. From 2 choices of reacting atoms it relaxed 224 poses with the bonds half made, tried to climb from 36 of them to saddles, and drove the bonds from 20 other starts, and found 15 paths, repeats included. A second learned potential made 184 further searches for saddles and relaxed 200 poses of the adsorbed gas. The path that is given began as the second potential's proposal. 5 of the lowest paths were then tried in DFT. The record gives one that runs downhill from the gas if there is one, and otherwise the lowest, preferring those without side reactions. Each saddle has a negative curvature in DFT, and was followed down on both sides. A lower path, or another reaction altogether, may exist. Any barrier between the gas and the path's start wasn't searched for in DFT.", "zero_point_terms": "They are harmonic, from the vibrations of 16 atoms at and around the reacting bonds, with all the others held. Each is for r²SCAN+rVV10's own states, and needn't suit a method whose value is between others. DFT's are from central differences of 0.03 Å, which soften the turning of an X–H, so that a free H₂'s or HF's reads up to about 200i cm⁻¹. "}, "known_errors": ["This sort of step hasn't been checked against measurements. Where 17 of our saddles' energies from the gas were set against experiments, mostly for small molecules on silicon and metals, r²SCAN+rVV10 was off by 0.38 eV on average (70% of their mean size), and too low in 16. On the same structures the error was 0.30 eV (55%) in rev-vdW-DF2, 0.28 eV (51%) in RPBE. These checks, and any counts of repeated searches, are from calculations in our DFT code, another code. On our DFT code's structures for 81 cases, VASP's barriers and energies differed from that code's by a mean 0.016 eV in r²SCAN+rVV10 (1.4% of their mean size), by 0.009 eV or less in HSE06-D3(BJ) and RPBE (under 1%), and by 0.031 eV in rev-vdW-DF2 (3%). In the 38 quickest of 64 cases that were repeated whole, r²SCAN+rVV10's values differed by a median 0.013 eV (1%). But three of those searches ended with another path or site, and had values up to fourfold, or 1.5 eV, apart.", "In 97 random steps of this kind, searched with one potential, a second search with twice the tries found a path more than 0.1 eV lower, or one with no barrier, in 16, where barriers averaged 0.9 eV. Three slower ones hadn't ended, and neither search can find a mechanism that wasn't among its routes.", "In our DFT code, a finer k-mesh moved barriers and reaction energies by under 0.01 eV on average (under 1%), and by 0.17 eV at most.", "Energies are electronic ones, extrapolated to no smearing, with no zero-point, thermal or entropy terms and no spin–orbit coupling. They hold for this slab and coverage, and the slab's size wasn't varied for this case."], "doubts": ["Some of these results are doubtful; see the notes after them."], "reacting_bonds": {"site_and_mechanism": "with the oxygen entering the bond", "bonds_to_form": ["Ga112–O121", "C117–O121", "H123–O122"], "bonds_to_break": ["Ga112–C117", "O121–O122", "O121–H123"]}, "outcome": "Two saddles were found on the path. The path's largest rise is from intermediate 1 to the products apart.", "values": [{"quantity": "barrier", "definition": "The energy of saddle 1 less that of the adsorbed complex. The path itself starts 0.39 eV above the latter, and no barrier between those two was calculated. The barrier leaves out saddle 2, since the gas's O–O bond has already parted in intermediate 1, which lies 4.3 eV below the reactants in r²SCAN+rVV10.", "eV": {"r²SCAN+rVV10": 1.03, "HSE06-D3(BJ)": 1.41, "rev-vdW-DF2": 0.84, "RPBE": 0.76}, "agreement": "The slab's 3 methods with dispersion span 0.57 eV, or 55% of r²SCAN+rVV10's value.", "zero_point_term_to_add_eV": {"r²SCAN+rVV10": -0.07}}, {"quantity": "saddle's energy from the gas", "definition": "The energy of saddle 1 less that of the reactants apart. It's negative where the saddle lies below the gas's level.", "eV": {"r²SCAN+rVV10": 0.16, "HSE06-D3(BJ)": 0.6, "rev-vdW-DF2": 0.04, "RPBE": 0.31}, "agreement": "The slab's 3 methods with dispersion agree on the sign, and span 0.56 eV, or 350% of r²SCAN+rVV10's value. RPBE, without dispersion, has the same sign as r²SCAN+rVV10.", "zero_point_term_to_add_eV": {"r²SCAN+rVV10": -0.01}}, {"quantity": "reverse barrier, out of an earlier well", "definition": "The energy of saddle 1 less that of intermediate 1. It's the largest such rise on the way back from the path's end. Intermediate 1 comes before the step's own change is complete, and from the path's end back to it the largest rise is only 0.11 eV in r²SCAN+rVV10.", "eV": {"r²SCAN+rVV10": 4.45, "HSE06-D3(BJ)": 4.87, "rev-vdW-DF2": 4.08, "RPBE": 3.99}, "agreement": "The slab's 3 methods with dispersion span 0.79 eV, or 18% of r²SCAN+rVV10's value.", "zero_point_term_to_add_eV": {"r²SCAN+rVV10": -0.16}}, {"quantity": "largest rise", "definition": "Each method's own largest rise from one state to a later one, between the reactants and the products, among the states that it calculated. In r²SCAN+rVV10 it's from intermediate 1 to the products apart.", "eV": {"r²SCAN+rVV10": 1.56, "HSE06-D3(BJ)": 1.42, "rev-vdW-DF2": 1.33, "RPBE": 0.87}, "agreement": "The slab's 3 methods with dispersion span 0.23 eV, or 15% of r²SCAN+rVV10's value.", "zero_point_term_to_add_eV": {"r²SCAN+rVV10": -0.14}}, {"quantity": "adsorption energy", "definition": "The energy of the adsorbed complex less that of the reactants apart. It's negative where the gas binds. The value includes a change of the surface's own, in which O104–Ga112 parted. Only places near the reacting sites were searched.", "eV": {"r²SCAN+rVV10": -0.87, "HSE06-D3(BJ)": -0.81, "rev-vdW-DF2": -0.8, "RPBE": -0.45}, "agreement": "The slab's 3 methods with dispersion agree on the sign, and span 0.07 eV, or 8% of r²SCAN+rVV10's value. RPBE, without dispersion, has the same sign as r²SCAN+rVV10.", "zero_point_term_to_add_eV": {"r²SCAN+rVV10": 0.06}}, {"quantity": "reaction energy", "definition": "The energy of the products apart less that of the reactants apart. It's negative where the step releases energy. The surface after was relaxed from this path's end, and may not be in its lowest form.", "eV": {"r²SCAN+rVV10": -2.73, "HSE06-D3(BJ)": -2.84, "rev-vdW-DF2": -2.71, "RPBE": -2.81}, "agreement": "The slab's 3 methods with dispersion agree on the sign, and span 0.13 eV, or 5% of r²SCAN+rVV10's value. RPBE, without dispersion, has the same sign as r²SCAN+rVV10.", "zero_point_term_to_add_eV": {"r²SCAN+rVV10": 0.0}}, {"quantity": "reaction energy to the lowest product found", "definition": "The same equation's energy, to the lowest product of a separate search over sites and conformers, which a learned potential proposed and DFT relaxed. No path to that product was calculated. This case's series take this value. Its route or site, before it relaxed: with the oxygen entering the bond. In it Ga112 is bonded to O98, O121, C113 and O104; C117 is bonded to H120, H118, H119 and O121; O121 is bonded to C117 and Ga112.", "eV": {"r²SCAN+rVV10": -3.54, "HSE06-D3(BJ)": -3.54, "rev-vdW-DF2": -3.4, "RPBE": -3.2}, "agreement": "The slab's 3 methods with dispersion agree on the sign, and span 0.14 eV, or 4% of r²SCAN+rVV10's value. RPBE, without dispersion, has the same sign as r²SCAN+rVV10."}, {"quantity": "reaction energy before anything leaves", "definition": "The energy of the path's end less that of the reactants apart.", "eV": {"r²SCAN+rVV10": -3.58, "HSE06-D3(BJ)": -3.57, "rev-vdW-DF2": -3.4, "RPBE": -3.09}, "agreement": "The slab's 3 methods with dispersion agree on the sign, and span 0.18 eV, or 5% of r²SCAN+rVV10's value. RPBE, without dispersion, has the same sign as r²SCAN+rVV10.", "zero_point_term_to_add_eV": {"r²SCAN+rVV10": 0.11}}, {"quantity": "desorption energy of what leaves", "definition": "The energy of the products apart less that of the path's end. It includes the surface's relaxation afterwards, and no barrier to it was searched for.", "eV": {"r²SCAN+rVV10": 0.85, "HSE06-D3(BJ)": 0.73, "rev-vdW-DF2": 0.7, "RPBE": 0.28}, "agreement": "The slab's 3 methods with dispersion agree on the sign, and span 0.15 eV, or 18% of r²SCAN+rVV10's value. RPBE, without dispersion, has the same sign as r²SCAN+rVV10.", "zero_point_term_to_add_eV": {"r²SCAN+rVV10": -0.1}}], "rate_constants": {"about": "log₁₀ of rates in s⁻¹ over one saddle at one site, by harmonic transition-state theory. Each takes its method's energies, and r²SCAN+rVV10's quantum vibrations of the atoms that the zero-point terms cover, with those under 50 cm⁻¹ raised to that. The spread is that of the methods with dispersion. It isn't the whole error, since tunnelling, other paths, anharmonic motion and the other atoms' entropy are left out. None is given where a barrier is too low for the theory, or from a molecule that the method binds by under 3kT. They haven't been checked against measurements, and aren't rates of growth or etching.", "tables": [{"of": "From the gas over saddle 1. It's for a free site and an ideal gas at 1 Torr, and holds while adsorbed molecules mostly desorb again. None is given where they would mostly fill the site.", "rates": [{"celsius": 100, "log10_per_second": {"r²SCAN+rVV10": null, "HSE06-D3(BJ)": -6.4, "rev-vdW-DF2": 1.2, "RPBE": -2.5}}, {"celsius": 200, "log10_per_second": {"r²SCAN+rVV10": 0.0, "HSE06-D3(BJ)": -4.6, "rev-vdW-DF2": 1.4, "RPBE": -1.5}, "spread_in_decades": 6.0}, {"celsius": 300, "log10_per_second": {"r²SCAN+rVV10": 0.4, "HSE06-D3(BJ)": -3.4, "rev-vdW-DF2": 1.5, "RPBE": -0.9}, "spread_in_decades": 4.9}, {"celsius": 400, "log10_per_second": {"r²SCAN+rVV10": 0.7, "HSE06-D3(BJ)": -2.6, "rev-vdW-DF2": 1.7, "RPBE": -0.4}, "spread_in_decades": 4.3}]}, {"of": "From the adsorbed complex over saddle 1. The molecule can desorb instead, so this doesn't rank gases by how readily they react. Another stretch of the step rises by more than this barrier, so the whole step can be slower.", "rates": [{"celsius": 100, "log10_per_second": {"r²SCAN+rVV10": -0.6, "HSE06-D3(BJ)": -5.7, "rev-vdW-DF2": 2.1, "RPBE": 3.1}, "spread_in_decades": 7.8}, {"celsius": 200, "log10_per_second": {"r²SCAN+rVV10": 2.2, "HSE06-D3(BJ)": -1.8, "rev-vdW-DF2": 4.3, "RPBE": 5.1}, "spread_in_decades": 6.1}, {"celsius": 300, "log10_per_second": {"r²SCAN+rVV10": 4.1, "HSE06-D3(BJ)": 0.8, "rev-vdW-DF2": 5.8, "RPBE": 6.5}, "spread_in_decades": 5.0}, {"celsius": 400, "log10_per_second": {"r²SCAN+rVV10": 5.4, "HSE06-D3(BJ)": 2.6, "rev-vdW-DF2": 6.9, "RPBE": 7.4}, "spread_in_decades": 4.3}]}, {"of": "Backwards from intermediate 1 over saddle 1.", "rates": [{"celsius": 100, "log10_per_second": {"r²SCAN+rVV10": -44.9, "HSE06-D3(BJ)": -50.6, "rev-vdW-DF2": -39.9, "RPBE": -38.7}, "spread_in_decades": 10.7}, {"celsius": 200, "log10_per_second": {"r²SCAN+rVV10": -32.6, "HSE06-D3(BJ)": -37.0, "rev-vdW-DF2": -28.6, "RPBE": -27.7}, "spread_in_decades": 8.4}, {"celsius": 300, "log10_per_second": {"r²SCAN+rVV10": -24.5, "HSE06-D3(BJ)": -28.2, "rev-vdW-DF2": -21.2, "RPBE": -20.4}, "spread_in_decades": 7.0}, {"celsius": 400, "log10_per_second": {"r²SCAN+rVV10": -18.8, "HSE06-D3(BJ)": -21.9, "rev-vdW-DF2": -16.0, "RPBE": -15.3}, "spread_in_decades": 5.9}]}]}, "notes": ["Where two minima follow each other on the path, the saddle between them wasn't located. They can differ in conformation or in bonding.", "HSE06-D3(BJ)'s exact exchange is on VASP's coarser grid (PRECFOCK = Fast). "], "states": {"about": "All of these are r²SCAN+rVV10's, unless a key names another method. An atom's number is its place in the cell, and a bonded neighbour is any atom within about 1.3 times the sum of the covalent radii, which at a saddle can be a mere contact. Energies count from the surface before the step, with any arriving gas far away. An imaginary wavenumber is from DFT's curvature along a direction that the optimiser's model gave, so its size is roughly a lower limit. Stiff vibrations are the harmonic ones above 1300 cm⁻¹, of the atoms around the reacting bonds alone. An atom's moment is that within its Voronoi cell. A slab's gap and edges are those of the whole thin slab at its k-points, surface states and underside included, so they aren't the material's own. Where a molecule has no bound empty level, its LUMO is a state of its box. The dipole is the whole cell's, and is positive where its positive end is on top. Bader's charges are from VASP's smooth valence density, in basins that critic2 found, and in tests lay up to 0.23 e from those of our DFT code (about 6% of Si's, and 10% of H's). ", "in_order": [{"state": "the surface before the step", "is": "a minimum", "lengths_Å": {"Ga112–C117": 1.95}, "bonded_neighbours_Å": {"Ga112": "O98 1.88, O104 2.24, C113 1.95, C117 1.95", "C117": "H118 1.09, H120 1.09, H119 1.09, Ga112 1.95"}, "bader_charges_e": {"Ga112": 1.48, "C117": -0.31}, "gap_eV": {"r²SCAN+rVV10": 5.27, "HSE06-D3(BJ)": 6.05}, "band_edges_from_the_vacuum_eV": {"r²SCAN+rVV10": {"highest_filled": -6.75, "lowest_empty": -1.49}, "HSE06-D3(BJ)": {"highest_filled": -7.37, "lowest_empty": -1.32}}, "dipole_e_Å": 0.03}, {"state": "the arriving gas", "is": "a molecule of H₂O₂", "lengths_Å": {"H123–O122": 1.88, "O121–O122": 1.45, "O121–H123": 0.97}, "stiff_vibrations_per_cm": [1327, 1430, 3727, 3729], "bonded_neighbours_Å": {"O121": "H123 0.97, O122 1.45", "O122": "H124 0.97, O121 1.45", "H123": "O121 0.97"}, "bader_charges_e": {"O121": -0.61, "O122": -0.62, "H123": 0.61}, "homo_lumo_gap_eV": {"r²SCAN+rVV10": 5.93, "HSE06-D3(BJ)": 7.35}}, {"state": "the adsorbed complex", "is": "a minimum off the path, the lowest that was found with the gas whole, which may lie at another site", "energy_eV": -0.87, "lengths_Å": {"H123–O122": 1.93, "O121–O122": 1.45, "O121–H123": 0.99, "O121–Ga112": 2.1, "H123–O104": 1.67}, "bonded_neighbours_Å": {"O104": "H108 0.96, Si81 1.64", "Ga112": "O98 1.90, O121 2.10, C113 1.95, C117 1.95", "O121": "H123 0.99, O122 1.45, Ga112 2.10", "O122": "H124 0.98, O121 1.45", "H123": "O121 0.99"}, "bader_charges_e": {"O104": -1.46, "Ga112": 1.48, "O121": -0.73, "O122": -0.61, "H123": 0.69, "sum over the atoms from the gas": 0.0}, "gap_eV": {"r²SCAN+rVV10": 5.06, "HSE06-D3(BJ)": 5.83}, "dipole_e_Å": -0.02, "other_bonds_since_the_reactants": "O104–Ga112 parted"}, {"state": "the path's start", "is": "a minimum", "energy_eV": -0.47, "lengths_Å": {"Ga112–O121": 2.17, "C117–O121": 3.1, "H123–O122": 1.9, "Ga112–C117": 1.95, "O121–O122": 1.45, "O121–H123": 1.0}, "other_bonds_since_the_reactants": "O104–Ga112 parted"}, {"state": "saddle 1", "is": "a saddle", "energy_eV": 0.16, "lengths_Å": {"Ga112–O121": 1.92, "C117–O121": 2.29, "H123–O122": 2.07, "Ga112–C117": 2.13, "O121–O122": 1.85, "O121–H123": 0.99}, "angles_deg": {"C117–Ga112–O121": 69, "O122–O121–Ga112": 125, "H123–O121–Ga112": 105, "Ga112–C117–O121": 51, "O122–O121–C117": 175, "H123–O121–C117": 90, "O121–O122–H123": 29, "O121–H123–O122": 64}, "imaginary_wavenumber_per_cm": 230, "bonded_neighbours_Å": {"Ga112": "O98 1.80, O121 1.92, C113 1.93, C117 2.13", "C117": "H120 1.08, H119 1.08, H118 1.10, Ga112 2.13", "O121": "H123 0.99, Ga112 1.92", "O122": "H124 0.97", "H123": "O121 0.99"}, "bader_charges_e": {"Ga112": 1.55, "C117": -0.29, "O121": -0.85, "O122": -0.93, "H123": 0.69}, "moments_muB": {"cell": 0.0, "O122": 0.22, "C117": -0.18}, "gap_eV": {"r²SCAN+rVV10": 2.28, "HSE06-D3(BJ)": 3.25}, "dipole_e_Å": 0.65, "other_bonds_since_the_reactants": "O104–Ga112 parted"}, {"state": "intermediate 1", "is": "a minimum", "energy_eV": -4.29, "lengths_Å": {"Ga112–O121": 2.01, "C117–O121": 1.44, "H123–O122": 2.77, "Ga112–C117": 3.1, "O121–O122": 2.75, "O121–H123": 0.99}, "bonded_neighbours_Å": {"Ga112": "O98 1.80, O122 1.88, O121 2.01, C113 1.93", "C117": "H118 1.09, H120 1.09, H119 1.09, O121 1.44", "O121": "H123 0.99, C117 1.44, Ga112 2.01", "O122": "H124 0.96, Ga112 1.88", "H123": "O121 0.99"}, "bader_charges_e": {"Ga112": 1.71, "C117": 0.47, "O121": -1.23, "O122": -1.29, "H123": 0.68}, "gap_eV": {"r²SCAN+rVV10": 6.09, "HSE06-D3(BJ)": 6.86}, "dipole_e_Å": 0.71, "other_bonds_since_the_reactants": "Ga112–O122 formed, and O104–Ga112 parted"}, {"state": "intermediate 2", "is": "a minimum", "energy_eV": -4.1, "lengths_Å": {"Ga112–O121": 2.03, "C117–O121": 1.45, "H123–O122": 2.82, "Ga112–C117": 2.97, "O121–O122": 2.82, "O121–H123": 0.98}, "other_bonds_since_the_reactants": "Ga112–O122 formed, and O104–Ga112 parted"}, {"state": "saddle 2", "is": "a saddle", "energy_eV": -3.47, "lengths_Å": {"Ga112–O121": 1.9, "C117–O121": 1.44, "H123–O122": 1.17, "Ga112–C117": 2.97, "O121–O122": 2.31, "O121–H123": 1.28}, "angles_deg": {"C117–Ga112–O121": 23, "O122–O121–Ga112": 58, "H123–O121–Ga112": 76, "Ga112–C117–O121": 32, "O122–O121–C117": 134, "H123–O121–C117": 124, "O121–O122–H123": 21, "O121–H123–O122": 140}, "imaginary_wavenumber_per_cm": 737, "bonded_neighbours_Å": {"Ga112": "O98 1.82, O121 1.90, O122 2.06, C113 1.93", "C117": "H120 1.09, H118 1.09, H119 1.09, O121 1.44", "O121": "C117 1.44, Ga112 1.90", "O122": "H124 0.97, H123 1.17, Ga112 2.06", "H123": "O122 1.17"}, "bader_charges_e": {"Ga112": 1.65, "C117": 0.51, "O121": -1.2, "O122": -1.28, "H123": 0.64}, "gap_eV": {"r²SCAN+rVV10": 5.87, "HSE06-D3(BJ)": 6.79}, "dipole_e_Å": 0.36, "other_bonds_since_the_reactants": "O104–Ga112 parted"}, {"state": "the path's end", "is": "a minimum", "energy_eV": -3.58, "lengths_Å": {"Ga112–O121": 1.83, "C117–O121": 1.42, "H123–O122": 1.0, "Ga112–C117": 2.86, "O121–O122": 2.49, "O121–H123": 1.77}, "bonded_neighbours_Å": {"Ga112": "O98 1.83, O121 1.83, O122 2.20, C113 1.93", "C117": "H120 1.09, H119 1.10, H118 1.10, O121 1.42", "O121": "C117 1.42, Ga112 1.83", "O122": "H124 0.97, H123 1.00, Ga112 2.20", "H123": "O122 1.00"}, "bader_charges_e": {"Ga112": 1.64, "C117": 0.51, "O121": -1.21, "O122": -1.31, "H123": 0.68}, "gap_eV": {"r²SCAN+rVV10": 5.22, "HSE06-D3(BJ)": 6.14}, "dipole_e_Å": 0.36, "other_bonds_since_the_reactants": "Ga112–O122 formed, and O104–Ga112 parted"}, {"state": "the surface after the step", "is": "a minimum", "lengths_Å": {"Ga112–O121": 1.77, "C117–O121": 1.42, "Ga112–C117": 2.8}, "bonded_neighbours_Å": {"Ga112": "O121 1.77, O98 1.82, C113 1.92", "C117": "H118 1.09, H120 1.10, H119 1.10, O121 1.42", "O121": "C117 1.42, Ga112 1.77"}, "bader_charges_e": {"Ga112": 1.58, "C117": 0.54, "O121": -1.17}, "gap_eV": {"r²SCAN+rVV10": 5.26, "HSE06-D3(BJ)": 6.27}, "band_edges_from_the_vacuum_eV": {"r²SCAN+rVV10": {"highest_filled": -6.96, "lowest_empty": -1.7}, "HSE06-D3(BJ)": {"highest_filled": -7.77, "lowest_empty": -1.5}}, "dipole_e_Å": -0.02, "other_bonds_since_the_reactants": "O104–Ga112 parted"}, {"state": "the leaving gas", "is": "a molecule of H₂O", "lengths_Å": {"H123–O122": 0.96}, "stiff_vibrations_per_cm": [1636, 3784, 3888], "bonded_neighbours_Å": {"O122": "H123 0.96, H124 0.96", "H123": "O122 0.96"}, "bader_charges_e": {"O122": -1.24, "H123": 0.63}, "homo_lumo_gap_eV": {"r²SCAN+rVV10": 7.2, "HSE06-D3(BJ)": 7.96}}]}, "structures": {"about": "Positions in Å of the reacting groups and the atoms that hold them, with the vacuum along +z. The slab is periodic in its plane, so two bonded atoms may be printed a cell apart. The minima and saddles are r²SCAN+rVV10's.", "the path's start": "O98 1.43 11.27 13.82; Ga112 1.00 10.82 15.58; C113 -0.86 10.30 15.78; C117 2.65 10.38 16.52; H118 3.17 9.55 16.01; H119 3.33 11.24 16.54; H120 2.47 10.07 17.55; O121 0.97 12.94 16.04; O122 -0.36 13.46 16.31; H123 1.23 13.51 15.26; H124 -0.19 13.92 17.14", "saddle 1": "O98 1.29 11.30 13.79; Ga112 0.65 11.09 15.45; C113 -0.67 9.77 15.94; C117 2.38 11.60 16.59; H118 2.72 10.57 16.38; H119 3.03 12.31 16.11; H120 2.20 11.77 17.65; O121 0.56 12.90 16.10; O122 -0.82 14.08 15.76; H123 1.11 13.42 15.46; H124 -0.99 14.26 16.69", "saddle 2": "O98 1.16 11.43 13.78; Ga112 0.22 10.93 15.26; C113 -0.52 9.17 15.54; C117 2.25 12.64 16.60; H118 2.78 12.37 17.51; H119 2.83 12.29 15.74; H120 2.16 13.73 16.54; O121 0.94 12.05 16.62; O122 -1.06 12.51 15.57; H123 -0.13 12.65 16.28; H124 -1.84 12.28 16.09", "the path's end": "O98 1.22 11.42 13.78; Ga112 0.42 10.93 15.35; C113 -0.46 9.22 15.55; C117 2.46 12.47 16.63; H118 3.07 11.82 17.28; H119 2.91 12.45 15.63; H120 2.51 13.49 17.02; O121 1.11 12.04 16.63; O122 -1.11 12.49 15.58; H123 -0.44 12.82 16.23; H124 -1.89 12.22 16.08"}, "notes_on_the_results": {"doubts": ["This path's product lies 0.8 eV above the lowest that was found in r²SCAN+rVV10, so the rise to it is this path's alone, and the step's may be far lower.", "The single point of saddle 1 has a force of 0.17 eV/Å, where the run that made its structure had 0.01. That run had no spin, and the single point has moments."]}, "run_times": ["search for the lowest product with the learned potential PET-MAD and D3(BJ), 2 runs (124 to 125 atoms): 458 to 633 s each on 16 vCPUs (AMD EPYC, Intel Xeon).", "first guesses at the step's saddles with the learned potential PET-MAD and D3(BJ), 2 runs (124 to 125 atoms): 324 to 424 s each on 16 vCPUs (Intel Xeon).", "relaxations with a learned potential, and not DFT, 3 runs (120 to 124 atoms): 21 to 73 s each on one shared H100.", "checks of the proposed structures with the learned potential PET-MAD and D3(BJ), 3 runs (124 to 125 atoms): 37 to 320 s each on 8 vCPUs (AMD EPYC, Intel Xeon).", "search for the step's paths with the learned potential PET-MAD and D3(BJ) (124 atoms): 14,050 s on 16 vCPUs (AMD EPYC).", "searches for saddles and their ends with a learned potential, and not DFT, 3 runs (124 atoms): 24 to 707 s each on one shared H100.", "single points of a molecule or a capped cluster in HSE06-D3(BJ), ωB97M-V, r²SCAN+rVV10, in a triple-zeta basis, in PySCF, 2 runs (4 to 17 atoms): 15 to 122 s each on 8 vCPUs (AMD EPYC, Intel Xeon).", "CCSD(T) of a molecule or a capped cluster in a triple-zeta basis, with MP2 in a quadruple-zeta one, in PySCF (17 atoms): 253 s on 16 vCPUs (Intel Xeon).", "CCSD(T) of a molecule or a capped cluster in a triple-zeta basis, with MP2 in a quadruple-zeta one, in PySCF (4 atoms): 10 s on 8 vCPUs (AMD EPYC)."]}